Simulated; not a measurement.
{"formula": "Cu3VAsO8", "space_group": "P-1", "property": "random alloy", "of": {"alloy": "Cu3(V1-xAsx)2O8", "x": 0.5}, "method": {"name": "r²SCAN on a special quasirandom cell of 104 atoms, at 0 K and without the entropy of mixing; the gap is HSE06's without spin–orbit coupling, from that cell's highest filled level to its lowest empty one", "program": "The DFT code, and icet 4.0 for the arrangement", "known_error": "In our tests on nine magnetic oxides of copper, HSE06's gap was always wider than the measured one, by 1.4 eV on average."}, "notes": ["The gap is that of one small arrangement, whose outermost levels may lie on a few atoms, so it can differ in a larger cell.", "In our tests two codes' mixing energies differed by up to 1.3 meV per atom, which here would be 0.03 eV in the interaction parameter.", "Without a U, r²SCAN's gap in a compound with moments on an open d shell can be several times too narrow, or missing.", "r²SCAN can choose the wrong magnetic order for an end member, or give one to a crystal that really has none.", "The distances are means over each shared site's 4 nearest atoms."], "structure": {"cell": {"a": 5.062, "b": 5.455, "c": 6.419, "alpha": 70.38, "beta": 87.33, "gamma": 68.59}, "sites": [["Cu", "1a", 0, 0, 0], ["Cu", "2i", 0.262, 0.192, 0.3291], [{"V": 0.5, "As": 0.5}, "2i", 0.3638, 0.3448, 0.7834], ["O", "2i", 0.1399, 0.6679, 0.6452], ["O", "2i", 0.222, 0.2057, 0.0273], ["O", "2i", 0.313, 0.6499, 0.1645], ["O", "2i", 0.3795, 0.1311, 0.6301]], "relaxed_in": "r²SCAN", "starting_structure": "one between the relaxed Cu3V2O8 and Cu3(AsO4)2, both begun in the structure of Cu3V2O8, which is a measured one from the Crystallography Open Database"}, "values": {"band_gap_eV": 3.41, "mixing_energy_meV_per_atom": 1.5, "interaction_parameter_eV_per_shared_site": 0.038, "formation_energy_eV_per_atom": -1.392, "net_spin_moment_μB_per_atom": 0.0, "mean_sizes_of_spin_moments_in_atomic_spheres_μB": {"Cu": 0.67, "O": 0.05}, "density_g_per_cm3": 4.77, "volume_Å3_per_atom": 11.91, "volume_above_vegards_law_percent": 0.0, "mean_nearest_neighbour_distances_Å": {"V–O": 1.72, "As–O": 1.7}}, "ground_state": {"method": "r²SCAN", "program": "dft", "energy_above_hull_meV_per_atom": 5}, "notes_on_the_results": {"notes": ["Among measured and predicted phases the hull is of Cu3(AsO4)2 (P-1), Cu2V2O7 (C2/c) and CuO (C2/c), and lies 4 meV per atom below the end members in this structure, from which the mixing energy is taken.", "The cell's spins were started in the antiferromagnetic order that was found for Cu3V2O8. No other start was tried, so a lower state may exist, and a real alloy's spins may be disordered. The mixing energy is taken from each end member's own lowest state, which for Cu3(AsO4)2 is antiferromagnetic.", "The structure is the supercell's average, in Cu3V2O8's symmetry, and the atoms lie up to 0.08 Å from its sites. A learned potential took the relaxation's first steps, and DFT finished it.", "The formation energy is relative to fcc Cu, black As (not its usual form), bcc V and O₂ molecules."]}, "run_times": {"this_property": ["r²SCAN single point, 5 runs (13 atoms): from 12 s (120 k-points, light settings) to 38 s (60 k-points, spin-polarised) on 4 vCPUs, summing to 2.4 min.", "r²SCAN single point, 24 runs (spin-polarised): from 6 s (13 atoms, 120 k-points, light settings) to 19 s (26 atoms, 72 k-points, light settings) on 16 vCPUs (AMD EPYC), summing to 5.2 min.", "r²SCAN relaxation, 2 runs (spin-polarised): 24 s (26 atoms, 32 k-points, 6 steps) and 29 s (13 atoms, 120 k-points, 8 steps) on 16 vCPUs (Intel Xeon).", "r²SCAN relaxation (13 atoms, 120 k-points, spin-polarised, 2 steps): 3 s on one H100 GPU.", "r²SCAN relaxation (13 atoms, 60 k-points, spin-polarised, 7 steps): 38 s on 4 vCPUs (Intel Xeon 6975P-C).", "r²SCAN single point with band energies, 3 runs (26 atoms, 140 k-points, spin-polarised): from 31 s (bands at 38 k-points) to 44 s (bands at 129 k-points) on 16 vCPUs (AMD EPYC), summing to 1.8 min.", "The learned potential PET-MAD, first guess at the structure, which DFT may not use (13 atoms): 13 s on 4 vCPUs (AMD EPYC).", "r²SCAN single point, 3 runs (13 atoms): from 14 s (120 k-points, light settings) to 19 s (75 k-points, spin-polarised) on 4 vCPUs (AMD EPYC), summing to 50 s.", "r²SCAN single point, 34 runs (spin-polarised): from 9 s (13 atoms, 120 k-points, light settings) to 5.3 min (104 atoms, 36 k-points) on 16 vCPUs (AMD EPYC), summing to 13 min.", "r²SCAN relaxation, 8 runs (spin-polarised): from 10 s (13 atoms, 75 k-points, 2 steps) to 3.0 min (104 atoms, 8 k-points, 7 steps) on 16 vCPUs (AMD EPYC), summing to 5.0 min.", "r²SCAN single point with band energies, 4 runs (spin-polarised): from 35 s (26 atoms, 140 k-points, bands at 53 k-points) to 9.9 min (104 atoms, 36 k-points, bands at 44 k-points) on 16 vCPUs (AMD EPYC), summing to 21 min.", "The learned potential PET-OMat, relaxations of the shaken end members, with the choice of their supercell (104 atoms): 80 s on 4 vCPUs (Intel Xeon).", "icet and the learned potential PET-OMat, search for a special quasirandom structure, and its relaxation to start DFT from (104 atoms): 2.0 min on 4 vCPUs (Intel Xeon).", "HSE06 single point with band energies (104 atoms, 8 k-points, bands at 1 k-point, spin-polarised): 5.1 min on 32 vCPUs (AMD EPYC).", "Together these used 16 vCPU-hours and 3 s of an H100.", "Its runs, timed or not, include those on its pure end members."]}}